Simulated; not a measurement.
{"series": "Capture at the (+1/0) level of W_In in crystalline InGaZnO₄, with Ga and Zn ordered in rows, alone and with a neighbouring defect", "what_changes": "the neighbour", "about": "These values are gathered from the members' own records, and the series may have further members that aren't given here. A pair of members is compared in the methods that have both. The methods disagree on it if two put it in opposite orders, each by more than any stated margin, and it's otherwise too close to tell if one is within that margin. Signs are counted likewise. A percentage is null where the mean size is within the margin. Agreement between methods doesn't show that they're right.", "quantities": [{"quantity": "the level above the valence band, in eV", "methods_and_checks": ["DFT, in supercells of 120 to 224 sites, with the screened hybrid HSE06, r²SCAN with 1/ε∞ of exact exchange (DD-r²SCAN), the middle-range hybrid HISS and plain r²SCAN. Each has its own band edges and its own curves, along the line between the two charges' minima. A small v is a vacancy. HSE06's levels passed their lab check, missing 55 measured ones, mostly in Si, Ge and GaN, by 0.13 eV on average (10% of the gap), while HISS's and r²SCAN's failed it. HSE06's differences within a host missed by 0.14 eV, nearly their own mean size, its only three in oxides were about 0.4 eV too shallow, and no gate oxide or silicon nitride was checked."], "members": [{"member": "W_In–v_Ga", "note": "It lies on site 2 of In's 2 kinds (6 O at a mean 2.19 Å in the crystal). Its own record has further notes."}, {"member": "W_In–v_In", "note": "It lies on site 1 of In's 2 kinds (6 O at a mean 2.19 Å in the crystal) and site 2 of In's 2 kinds (6 O at a mean 2.19 Å in the crystal).", "HSE06": 0.86, "DD-r²SCAN": 1.54, "HISS": 1.45, "r²SCAN": 0.07}, {"member": "W_In–v_Zn", "note": "It lies on site 1 of In's 2 kinds (6 O at a mean 2.19 Å in the crystal). It's outside the gap in r²SCAN.", "HSE06": 2.77, "DD-r²SCAN": 3.19, "HISS": 3.11, "r²SCAN": 1.98}, {"member": "W_In–Zn_Ga", "note": "It lies on site 1 of In's 2 kinds (6 O at a mean 2.19 Å in the crystal). Its own record has further notes. It's outside the gap in r²SCAN.", "HSE06": 2.89, "DD-r²SCAN": 3.34, "HISS": 3.31, "r²SCAN": 2.08}]}, {"quantity": "the mean of the two charges' relaxation energies, in eV", "methods_and_checks": ["DFT, in supercells of 120 to 224 sites, with the screened hybrid HSE06, r²SCAN with 1/ε∞ of exact exchange (DD-r²SCAN), the middle-range hybrid HISS and plain r²SCAN. Each has its own band edges and its own curves, along the line between the two charges' minima. A small v is a vacancy. These missed their lab check: 20 in HSE06, mostly in GaN, were too large by 0.17 eV on average (53% of their mean), as an offset and not a factor, though changes within a host were good to 28%."], "members": [{"member": "W_In–v_Ga", "note": "It lies on site 2 of In's 2 kinds (6 O at a mean 2.19 Å in the crystal). Its own record has further notes.", "HSE06": 0.97, "DD-r²SCAN": 1.18, "r²SCAN": 0.47}, {"member": "W_In–v_In", "note": "It lies on site 1 of In's 2 kinds (6 O at a mean 2.19 Å in the crystal) and site 2 of In's 2 kinds (6 O at a mean 2.19 Å in the crystal). HSE06's and r²SCAN's rest on an extended curve.", "HSE06": 1.13, "DD-r²SCAN": 1.24, "HISS": 1.33, "r²SCAN": 0.57}, {"member": "W_In–v_Zn", "note": "It lies on site 1 of In's 2 kinds (6 O at a mean 2.19 Å in the crystal). r²SCAN's rests on an extended curve.", "DD-r²SCAN": 0.97, "HISS": 1.02, "r²SCAN": 0.77}, {"member": "W_In–Zn_Ga", "note": "It lies on site 1 of In's 2 kinds (6 O at a mean 2.19 Å in the crystal). Its own record has further notes. HSE06's and r²SCAN's rest on an extended curve.", "HSE06": 0.91, "DD-r²SCAN": 0.99, "HISS": 1.06, "r²SCAN": 0.76}]}, {"quantity": "the classical barrier to capturing an electron, in eV, where the level is in the gap and the curves give one under 2.5", "methods_and_checks": ["DFT, in supercells of 120 to 224 sites, with the screened hybrid HSE06, r²SCAN with 1/ε∞ of exact exchange (DD-r²SCAN), the middle-range hybrid HISS and plain r²SCAN. Each has its own band edges and its own curves, along the line between the two charges' minima. A small v is a vacancy. These missed their lab check: half of 16 in HSE06 were 0.12 to 2.3 eV where the measured activation energy is under 0.09, so a high one doesn't show that the real capture is slow."], "members": [{"member": "W_In–v_Ga", "note": "It lies on site 2 of In's 2 kinds (6 O at a mean 2.19 Å in the crystal). Its own record has further notes."}, {"member": "W_In–v_In", "note": "It lies on site 1 of In's 2 kinds (6 O at a mean 2.19 Å in the crystal) and site 2 of In's 2 kinds (6 O at a mean 2.19 Å in the crystal)."}, {"member": "W_In–v_Zn", "note": "It lies on site 1 of In's 2 kinds (6 O at a mean 2.19 Å in the crystal).", "DD-r²SCAN": 0.0, "HISS": 0.0}, {"member": "W_In–Zn_Ga", "note": "It lies on site 1 of In's 2 kinds (6 O at a mean 2.19 Å in the crystal). Its own record has further notes.", "DD-r²SCAN": 0.02, "HISS": 0.03}]}, {"quantity": "the classical barrier to capturing a hole, in eV, where the level is in the gap and the curves give one under 2.5", "methods_and_checks": ["DFT, in supercells of 120 to 224 sites, with the screened hybrid HSE06, r²SCAN with 1/ε∞ of exact exchange (DD-r²SCAN), the middle-range hybrid HISS and plain r²SCAN. Each has its own band edges and its own curves, along the line between the two charges' minima. A small v is a vacancy. These missed their lab check: half of 16 in HSE06 were 0.12 to 2.3 eV where the measured activation energy is under 0.09, so a high one doesn't show that the real capture is slow."], "members": [{"member": "W_In–v_Ga", "note": "It lies on site 2 of In's 2 kinds (6 O at a mean 2.19 Å in the crystal). Its own record has further notes. HSE06's, DD-r²SCAN's and HISS's rest on an extended curve.", "HSE06": 0.0, "HISS": 0.03, "r²SCAN": 0.02}, {"member": "W_In–v_In", "note": "It lies on site 1 of In's 2 kinds (6 O at a mean 2.19 Å in the crystal) and site 2 of In's 2 kinds (6 O at a mean 2.19 Å in the crystal). HSE06's, DD-r²SCAN's, HISS's and r²SCAN's rest on an extended curve.", "HSE06": 0.01, "DD-r²SCAN": 0.03, "HISS": 0.01}, {"member": "W_In–v_Zn", "note": "It lies on site 1 of In's 2 kinds (6 O at a mean 2.19 Å in the crystal)."}, {"member": "W_In–Zn_Ga", "note": "It lies on site 1 of In's 2 kinds (6 O at a mean 2.19 Å in the crystal). Its own record has further notes. HSE06's, DD-r²SCAN's and HISS's rest on an extended curve."}]}]}